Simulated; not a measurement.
{"fragment": "CH3N(CH3)CH2CHNCH3", "formula": "C5H12N2", "face": "NiSi(111)", "about": "Part of a network of reactions for the thermal atomic layer deposition of NiSi on itself. The slab was cut from the crystal at rev-vdW-DF2's lattice (a = 5.156, b = 3.364, c = 5.600 Å), and is 8.2 Å thick, with its lowest 57% of atoms held and Ni and Si outermost. In rev-vdW-DF2 it had the lowest surface energy, by only 1 to 3%, of 39 endings of 9 low-index faces that aren't polar, each in its smallest cell, at chemical potentials midway between those of the film's equilibria with its two neighbouring solids. In rev-vdW-DF2's tests of this slab with Cl, CO and an adatom, a finer k-mesh than the energies' moved an energy of adsorption by up to 0.01 eV (0.8%), a wider cell (where the site was the same) by 0.009 eV (0.7%), and more held layers by 0.03 eV (2.3%), where the percentages are of those energies' mean size.", "method": "Plane-wave PAW DFT. rev-vdW-DF2 made the structures and vibrations, from starts that learned potentials proposed, and r²SCAN+rVV10, optB88-vdW and RPBE are single points on those structures. optB88-vdW is close kin to rev-vdW-DF2, so their agreement shows little, and RPBE has no dispersion, so it binds large fragments too weakly. A star marks what is adsorbed. Each fragment is alone in its cell on a clean face, where a film that grows is crowded and rough. Energies are electronic, with no zero-point energy unless they say so. The slab is Ni42Si48, with its lowest 51 atoms held, in a cell of 1.16 nm² by 25 Å, with a dipole correction. Its k-mesh is 2×2 shifted for structures and 3×3 shifted for energies, which are extrapolated from a Gaussian smearing of 0.2 eV. Each energy had a search for lower electronic states. rev-vdW-DF2's also tested for a magnet, and the other methods have spin only where it found one. Free molecules and solids were relaxed in rev-vdW-DF2 too, in cells and meshes of their own, and each method has one cutoff for them and the slab. Atoms count as bonded within 1.22 times the sum of their covalent radii plus 0.1 Å, and hollows of different stacking aren't told apart. Wavenumbers are with the slab held still, so by the reduced mass the stretch of a bond to one of its atoms is too low, by up to about half where that atom is much the lighter.", "search": "The learned potential PET-MAD relaxed 112 starts, which were made by docking it at random sites. It then tried 96 changes to the lowest. Another learned potential relaxed 144 more starts. DFT relaxed 5 of the proposed structures.", "known_errors": ["Against 9 binding energies of H, O and small molecules on Ru, Rh and Ir, derived from measurements, the mean absolute error was 0.33 eV (29% of the mean size) in rev-vdW-DF2, 0.49 (43%) in r²SCAN+rVV10, 0.33 (29%) in optB88-vdW and 0.29 (25%) in RPBE. In rev-vdW-DF2, all of them were too strong. RPBE's error is mostly that of NH₃ and two alkanes, which it binds too weakly or not at all. In rev-vdW-DF2, 7 differences between them of over 0.2 eV (0.61 on average) were 25% off, and 100% had the right sign. So rev-vdW-DF2 missed our pass mark (0.2 eV and 25%, with differences under 50% off and 85% right in sign). Trends between faces are barely tested. No measured case had a halogen, a precursor or a large ligand, or was on Mo or a compound.", "A random 75 early fragments were searched again, about three times as hard and from another seed. In rev-vdW-DF2 that found a state over 0.1 eV lower (3% of a mean formation energy) in 6 of them, by at most 0.8 eV. The larger ones among them had had about 50 to 65 starts on PET-MAD, where later ones have 112."], "adsorption_energy_eV": {"reaction": "CH3N(CH3)CH2CHNCH3(g) → CH3N(CH3)CH2CHNCH3*", "rev-vdW-DF2": -2.77, "r²SCAN+rVV10": -3.11, "optB88-vdW": -2.81, "RPBE": -1.02, "range": "2.09 eV, 86% of their mean size (0.34 eV without RPBE)", "signs": "agree"}, "formation_energy_eV": {"reaction": "5 CH4(g) + 2 NH3(g) → CH3N(CH3)CH2CHNCH3* + 7 H2(g)", "rev-vdW-DF2": 3.23, "r²SCAN+rVV10": 3.66, "optB88-vdW": 3.12, "RPBE": 5.94, "range": "2.82 eV, 71% of their mean size (0.54 eV without RPBE)", "signs": "agree"}, "desorption": {"about": "Whole, by detailed balance with an ideal gas, assuming that every collision sticks with no barrier, on 15 sites a nm². It may react sooner. The adsorbate's atoms vibrate harmonically on a rigid slab, with imaginary modes and those under 50 cm⁻¹ raised to that, which understates the entropy of what is loosely bound.", "°C": [200, 300, 400], "rev-vdW-DF2_zero_point_change_on_adsorbing_eV": 0.09, "free_energy_of_adsorption_at_10_Pa_eV": {"rev-vdW-DF2": [-1.15, -0.82, -0.5], "r²SCAN+rVV10": [-1.49, -1.17, -0.85], "optB88-vdW": [-1.19, -0.87, -0.54], "RPBE": [0.6, 0.92, 1.25]}, "log10_rate_constant_per_s": {"rev-vdW-DF2": [-8.3, -3.4, 0.1], "r²SCAN+rVV10": [-12.0, -6.4, -2.5], "optB88-vdW": [-8.8, -3.7, -0.2], "RPBE": [10.3, 12.0, 13.2], "range": [22.3, 18.4, 15.7], "range_without_RPBE": [3.7, 3.0, 2.6]}}, "in_rev-vdW-DF2": {"bonded": "N to 1 Si (×2); C to 1 Si", "bonds_to_the_slab_Å": {"N5–Si(s)": [1.75], "C6–Si(s)": [1.99], "N11–Si(s)": [2.18]}, "own_bonds_Å": {"C1–N5": 1.46, "N5–C6": 1.46, "C6–C8": 1.53, "C8–N11": 1.5, "N11–C12": 1.48, "N11–C16": 1.49}, "bader_charge_e": -1.28, "bader_charges_e": {"C1": 0.34, "N5": -1.4, "C6": -0.21, "C8": 0.27, "N11": -1.05, "C12": 0.28, "C16": 0.27}, "work_function_eV": {"clean": 4.92, "with_it": 3.62}, "largest_move_of_a_slab_atom_Å": 0.36, "wavenumbers_cm-1": "72 92 120 156 171 181 219 244 270 293 297 322 362 420 442 484 615 639 789 876 915 963 997 1029 1062 1071 1091 1110 1135 1152 1193 1207 1272 1291 1344 1376 1399 1406 1413 1417 1423 1435 1436 1443 1450 2850 2866 2888 2910 2916 2921 2970 2983 2995 3013 3018 3049", "poses_and_their_eV_above_it_on_the_structures_mesh": [["N to 1 Si (×2); C to 1 Si", 0.0], ["N to 2 Si; C to 1 Si; N to 1 Ni", 0.09], ["N to 1 Si (×2); C to 1 Si", 0.29], ["N to 1 Si; C to 1 Si; N to 1 Ni", 0.58], ["N to 1 Ni and 1 Si; C to 1 Si; N to 1 Si", 0.65]], "structure_Å": "C1 0.00 0.00 2.71; H2 -0.14 -0.58 3.64; H3 1.08 0.19 2.59; H4 -0.51 0.98 2.84; N5 -0.52 -0.71 1.56; C6 -1.93 -1.04 1.60; H7 -2.49 -0.20 2.06; C8 -2.29 -2.28 2.43; H9 -2.02 -2.14 3.50; H10 -3.38 -2.41 2.37; N11 -1.65 -3.56 1.98; C12 -2.52 -4.68 2.41; H13 -2.65 -4.64 3.51; H14 -2.05 -5.64 2.14; H15 -3.50 -4.61 1.93; C16 -0.33 -3.73 2.64; H17 -0.47 -3.74 3.74; H18 0.34 -2.91 2.36; H19 0.12 -4.68 2.32; Si(s) 0.27 -0.65 -0.01; Si(s) -2.80 -1.23 -0.18; Si(s) -1.25 -3.64 -0.16"}, "run_times": ["a search for a fragment's poses with the learned potential PET-MAD (109 atoms): 630 s on 16 vCPUs (AMD EPYC).", "relaxations with a learned potential, and not DFT (109 atoms): 32 s on one shared H100.", "rev-vdW-DF2 relaxation of a slab, 6 runs (90 to 109 atoms): 40 to 181 s each on 16 vCPUs (AMD EPYC).", "rev-vdW-DF2 single point on a slab, with a search for lower electronic states, 4 runs (90 to 109 atoms): 27 to 514 s each on 16 vCPUs (AMD EPYC).", "r²SCAN+rVV10 single point on a slab, with a search for lower electronic states, 2 runs (90 to 109 atoms): 126 to 144 s each on 16 vCPUs (AMD EPYC).", "optB88-vdW single point on a slab, with a search for lower electronic states, 2 runs (90 to 109 atoms): 44 to 193 s each on 16 vCPUs (AMD EPYC, Intel Xeon).", "RPBE single point on a slab, with a search for lower electronic states, 2 runs (90 to 109 atoms): 29 to 65 s each on 16 vCPUs (AMD EPYC).", "rev-vdW-DF2 force constants of an adsorbate by finite differences in the DFT code, 4 runs (109 atoms): 342 to 691 s each on 16 vCPUs (AMD EPYC)."]}